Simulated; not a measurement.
{"formula": "Cu2HfSeS2", "space_group": "C2/m", "property": "orbital make-up of the electronic states", "method": {"name": "r²SCAN, with Löwdin's projections of the states", "program": "our DFT code", "known_error": "In our tests on 61 crystals, our DFT code and VASP agreed within 0.05 eV on a centre and 1 point on a share nine times in ten, but another choice of orbitals often changes a share by 10 to 60% of itself, and typically moves a centre by 0.1 eV, or by 0.3 for an early metal's d and 0.7 for a metal's p."}, "notes": ["Our DFT code projects the states on free atoms' orbitals, made orthogonal by Löwdin's method, and our own script averages over energy, so counts and shares are approximate.", "A shell's centre is the mean energy of the middle 80% of its filled states, over all its element's atoms, and its marks are the means around their 10% and 90% points. Its count includes its share of the bonds, so a formally empty shell has one too.", "Energies are from the valence-band top, and states are counted down to −12 eV, or −17 for Hf 5d, Se 4p and S 3p. A shell may have gaps between its marks, so its centre is a mean and needn't be a level. Weight in a distant band can pull a mark far out, and the centre too.", "The shares of the highest filled and the lowest empty state are means over any states that are degenerate with them. Those within 0.3 eV can differ, since a flatter band nearby can outweigh that state.", "The rest of the states lies in shells that aren't named, such as most elements' outer s, or in no orbital, as between the atoms. Most metals' empty p shells aren't projected on, so their neighbours' counts and shares take in part of that weight.", "These states are calculated without spin–orbit coupling, which would split Hf 5d and Se 4p.", "The remaining notes are on the crystal's structure and ground state.", "r²SCAN puts Cu's and Ag's filled d levels too high, so such a compound's gap is typically 0.6 to 1.1 eV too narrow, and can close."], "structure": {"cell": {"a": 18.426, "b": 3.763, "c": 6.621, "beta": 94.85}, "sites": [["Cu", "4i", 0.0403, 0, 0.1673], ["Cu", "4i", 0.2936, 0, 0.5368], ["Hf", "4i", 0.3493, 0, 0.951], ["Se", "4i", 0.4201, 0, 0.6309], ["S", "4i", 0.0885, 0, 0.8545], ["S", "4i", 0.2437, 0, 0.215]], "relaxed_in": "r²SCAN", "starting_structure": "a calculated one from the Open Quantum Materials Database"}, "values": {"filled_shells": {"Cu 3d": {"electrons_per_atom": 9.7, "centre_eV": -2.62, "lower_mark_eV": -4.3, "upper_mark_eV": -1.3}, "Hf 5d": {"electrons_per_atom": 2.8, "centre_eV": null, "lower_mark_eV": null, "upper_mark_eV": -1.2}, "Se 4p": {"electrons_per_atom": 4.7, "centre_eV": -3.23, "lower_mark_eV": -5.4, "upper_mark_eV": -0.8}, "S 3p": {"electrons_per_atom": 4.7, "centre_eV": -4.24, "lower_mark_eV": -6.1, "upper_mark_eV": -1.5}}, "shares_within_0.3_eV_of_the_valence_band_top_percent": {"Se 4p": 44, "Cu 3d": 39, "Hf 5d": 11, "S 3p": 4, "the rest": 3}, "shares_within_0.3_eV_of_the_conduction_band_bottom_percent": {"Hf 5d": 70, "S 3p": 11, "Cu 3d": 4, "Se 4p": 1, "the rest": 14}, "shares_of_the_highest_filled_state_percent": {"Se 4p": 47, "Cu 3d": 37, "Hf 5d": 13, "S 3p": 1, "the rest": 2}, "shares_of_the_lowest_empty_state_percent": {"Hf 5d": 72, "S 3p": 12, "Cu 3d": 2, "the rest": 14}}, "ground_state": {"method": "r²SCAN", "program": "our DFT code", "energy_above_hull_meV_per_atom": 24, "magnetic_order": "none"}, "notes_on_the_results": {"notes": ["Part of Hf 5d lies far down, among the s bands, which pull its lower mark down to −11.4 eV, and can pull its centre too, which comes out at −4.28 eV, so neither is given as a value."]}, "run_times": {"this_property": ["Our DFT code, r²SCAN single point with density of states (12 atoms, 320 k-points, 2,025-point k-mesh for the density of states): 86 s on 16 vCPUs (AMD EPYC)."]}}